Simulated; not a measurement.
{"formula": "K2BeF4", "space_group": "Pnma", "property": "surface energy and band edges", "of": {"face": "(0 1 0)", "termination": "F, with K2BeF2 at 1.26 Å beneath it as cut"}, "method": {"name": "r²SCAN on a slab, with HSE06 for the band edges that are marked so", "program": "dft", "known_error": "In our tests on ten faces, ionisation energies were on average 0.4 eV off in HSE06 and 0.8 in r²SCAN, and up to 1.1 and 1.7 too low (MgO), and seven faces' affinities 0.3 and 0.4 eV off on average, and up to 0.9 and 1.2; the surface energy is untested."}, "notes": ["The band edges are the crystal's own, and leave out the face's states in the gap.", "The cut breaks 28.0 K–F (2.64 to 2.99 Å) bonds per nm², for the two new faces together.", "The slab is bare and stoichiometric. A learned potential (PET-OMat) chose its cut and starting positions, from which r²SCAN relaxed it, with its middle held. A reconstruction may have been missed.", "The remaining notes are on the crystal's structure and ground state.", "The gap of a halide in r²SCAN is typically 25 to 35% too narrow, by our tests."], "caution": "Some of these results are doubtful; see the notes after them.", "values": {"surface_energy_J_per_m2": 0.37, "ionisation_energy_eV": 8.36, "electron_affinity_eV": 0.24, "ionisation_energy_hse06_eV": 9.47, "electron_affinity_hse06_eV": 0.02, "gap_at_face_eV": 7.05, "filled_surface_states_above_valence_top_eV": 0.47, "empty_surface_states_below_conduction_bottom_eV": 0.61, "tensile_surface_stress_averaged_over_directions_N_per_m": -0.1, "outer_atoms_move_out_from_slab_middle_A": {"F": -0.1}}, "structure": {"cell": {"a": 7.285, "b": 5.614, "c": 9.803}, "sites": [["K", "4c", 0.0143, 0.25, 0.1907], ["K", "4c", 0.3425, 0.25, 0.9076], ["Be", "4c", 0.2657, 0.25, 0.5799], ["F", "4c", 0.1919, 0.25, 0.4308], ["F", "4c", 0.4772, 0.25, 0.5856], ["F", "8d", 0.1893, 0.0252, 0.6517]], "relaxed_in": "r²SCAN", "starting_structure": "a calculated one from the Materials Project", "slab": {"atoms": 84, "thickness_A": 16.8, "surface_cell": {"a": 7.29, "b": 9.8, "gamma": 90.0}}}, "ground_state": {"method": "r²SCAN", "program": "dft", "energy_above_hull_meV_per_atom": 0, "magnetic_order": "none"}, "notes_on_the_results": {"notes": ["The lowest of the face's empty states lies only 0.84 eV under the vacuum level, and so may reach well outside the face.", "The gap is wider than any in our tests, so the band edges may be off by more than in those.", "The remaining notes are on the crystal's structure and ground state.", "The crystal's relaxation began in space group Pna2_1 with 28 atoms in the primitive cell, and ended within 0.03 Å of the higher symmetry of space group Pnma.", "Learned potentials relaxed some other structures of this formula and put them higher, and DFT didn't calculate them, so one may still be lower."]}, "run_times": {"this_property": ["The learned potential PET-OMat, first guess at the structure, which DFT may not use (28 atoms): 17 s on 4 vCPUs (Intel Xeon).", "The learned potential PET-OMat, screening and relaxations of candidate slabs, 3 runs (at most 128 atoms): from 3.2 min (1 face) to 11 min (13 faces) on 16 vCPUs, summing to 18 min.", "r²SCAN relaxation in a fixed cell, 8 runs (cell with vacuum): from 20 s (56 atoms, 6 k-points, 5 steps) to 36 s (84 atoms, 9 k-points, 4 steps) on 16 vCPUs (AMD EPYC), summing to 3.9 min.", "r²SCAN single point, 12 runs (cell with vacuum): from 11 s (56 atoms, 6 k-points) to 45 s (84 atoms, 12 k-points) on 16 vCPUs (AMD EPYC), summing to 4.9 min.", "r²SCAN single point, 3 runs (28 atoms): from 26 s (36 k-points) to 29 s (48 k-points) on 4 vCPUs (AMD EPYC), summing to 81 s.", "r²SCAN single point with band energies, 4 runs (84 atoms, cell with vacuum): from 51 s (9 k-points, bands at 14 k-points) to 1.9 min (12 k-points, bands at 29 k-points) on 16 vCPUs (AMD EPYC), summing to 5.2 min.", "r²SCAN single point with band energies, 2 runs (28 atoms, bands at 1 k-point): 20 s (18 k-points) and 20 s (24 k-points) on 4 vCPUs (AMD EPYC).", "HSE06 single point, 5 runs: from 18 s (28 atoms, 18 k-points) to 1.7 min (56 atoms, 6 k-points, cell with vacuum) on 16 vCPUs (AMD EPYC), summing to 5.8 min.", "Together these used 10 vCPU-hours.", "These runs were for 4 cuts of its faces together."]}}